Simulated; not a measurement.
{"material": "amorphous Ti₆₀Al₃₁Hf₉ oxide", "family": "amorphous high-κ oxides", "design": {"base": "Ti", "second": "Hf", "second_percent": 9, "third": "Al", "third_percent": 31, "fourth": null, "fourth_percent": 0, "nitrogen": 0}, "nominal_atomic_percent": {"Al": 10.9, "Hf": 3.16, "O": 64.85, "Ti": 21.09}, "method": "One cell of this glass, which learned potentials quenched from the melt and DFT then relaxed. One cell's values scatter about the glass's. Springs kept the hot anions from pairing. So fast a quench leaves more disorder than a real glass has, and the composition may really crystallise or unmix. VASP then calculated the cells in r²SCAN+rVV10 at one k-point, without spin. A cell counts as relaxed if no force is over 0.15 eV/Å. A learned potential proposes how the ions follow a strain or a field, and directions in which it slides are pinned. That can leave one cell's modulus a fifth too high. The moduli are Voigt's averages, an upper bound. Neighbours are counted within 1.32 times the cation's usual distance to its three nearest anions, and their means are over the cations. The mean bond length averages each kind of bond's median. The formation energy is from the elements' crystals and molecules, whose runs had their own cutoff and k-meshes, with no correction. The electrons' responses are plain r²SCAN's. The spectrum is of independent electrons on a finer mesh, with the empty bands raised by HSE06's shift. Tauc's line is fitted where α is 30,000 to 200,000 per cm, and no gap is given where it ends well below the cells' lowest transitions. The index is at 633 nm, from ε∞ in a finite field, with that spectrum's dispersion.", "check_against_measurements": {"summary": "Against measurements on dense films and bulk glasses of oxides and oxynitrides, this method's mean error, and its root-mean-square error in a change, were: density 1% low and 5% (45 cases); Young's modulus 18% low and 21% (29 cases); index 1% high and 3% (34 cases); dielectric constant κ 3% low and 37% (76 cases); Tauc gap 13% low and 23% (31 cases, and 1 with no value). Over amorphous materials of all sorts, they were 1% high and 2% for 50 bond lengths, and 1% high and 13% for 53 coordination numbers. No formation energy or thermal conductivity was compared.", "properties": {"density": {"bar": "met", "least_change_taken_as_resolved": "12%"}, "Young's modulus": {"bar": "missed, with an error in a change of 21% (23% among films), against a bar of 11% and 64% for predicting no change", "least_change_taken_as_resolved": "26%"}, "refractive index": {"bar": "missed, with an error in a change of 4.1% among films, against a bar of 3.5% and 19% for predicting no change", "least_change_taken_as_resolved": "7%"}, "dielectric constant κ": {"bar": "missed, with an error in a change of 37% (45% among films), against a bar of 15% and 90% for predicting no change", "least_change_taken_as_resolved": "57%"}, "Tauc gap": {"bar": "missed, with an error in a change of 23%, against a bar of 9% and 39% for predicting no change", "least_change_taken_as_resolved": "26%"}, "mean bond length": {"bar": "missed, with an error in a change of 2.7% among films, against a bar of 2% and 22% for predicting no change", "least_change_taken_as_resolved": "4%"}, "mean coordination number": {"bar": "missed, with an error in a change of 13% (15% among films), against a bar of 10% and 69% for predicting no change", "least_change_taken_as_resolved": "17%"}}}, "atoms_in_the_cell": {"Al": 12, "Hf": 3, "O": 66, "Ti": 21}, "density_g_per_cm3": 4.145, "youngs_modulus_gpa": 146.533, "mean_coordination": 5.389, "mean_bond_length_angstrom": 1.917, "formation_energy_ev_per_atom": -3.299, "static_dielectric_constant": 19.0, "refractive_index": 2.142, "tauc_gap_ev": 4.133, "bulk_modulus_gpa": 130.874, "shear_modulus_gpa": 55.784, "electronic_dielectric_constant": 4.37, "hse06_gap_between_levels_at_gamma_ev": 4.121, "failures": [], "structure_from_the_learned_potential": {"cubic_cell_side_angstrom": 10.531, "positions_angstrom": {"Al": [[6.598, 4.631, 10.29], [8.186, 2.973, 7.914], [0.383, 4.877, 7.776], [5.154, 5.324, 5.919], [3.058, 3.965, 4.465], [6.431, 2.433, 5.256], [4.696, 10.115, 2.15], [8.502, 8.704, 6.132], [8.418, 2.087, 3.095], [8.907, 10.46, 8.703], [1.947, 3.194, 10.085], [1.12, 6.122, 2.558]], "Hf": [[5.611, 1.777, 9.931], [3.92, 1.875, 6.668], [5.852, 4.328, 2.624]], "O": [[5.024, 3.493, 5.56], [2.624, 2.369, 5.021], [5.631, 5.734, 4.219], [3.72, 0.895, 2.721], [3.837, 3.687, 7.851], [8.251, 8.767, 9.189], [10.469, 9.939, 2.216], [8.735, 7.2, 7.023], [9.726, 2.718, 4.108], [6.915, 5.152, 6.351], [10.213, 5.056, 2.053], [0.296, 10.204, 8.119], [4.899, 6.053, 1.993], [9.658, 10.41, 10.46], [5.005, 5.485, 10.034], [9.183, 4.359, 7.451], [1.344, 1.642, 2.667], [1.561, 4.526, 3.621], [5.835, 9.725, 3.427], [3.238, 7.256, 9.524], [1.149, 8.323, 5.968], [6.922, 2.867, 3.59], [2.175, 9.5, 3.391], [6.883, 3.245, 9.096], [3.299, 5.382, 5.478], [8.248, 0.574, 3.933], [8.63, 5.646, 4.171], [3.008, 8.966, 7.884], [5.541, 9.2, 7.224], [7.213, 7.491, 2.916], [0.575, 8.176, 10.288], [9.279, 8.714, 4.517], [5.502, 0.984, 5.527], [5.501, 8.225, 9.967], [1.011, 3.422, 8.566], [1.566, 3.493, 1.268], [6.988, 8.821, 5.253], [4.339, 8.405, 1.864], [7.834, 9.483, 1.513], [4.745, 6.435, 7.385], [1.968, 5.996, 7.777], [9.212, 1.734, 8.66], [1.592, 7.019, 4.008], [7.179, 0.419, 9.457], [7.43, 5.086, 1.503], [2.216, 1.151, 7.541], [10.528, 2.114, 6.536], [0.276, 5.511, 6.038], [5.48, 0.149, 0.696], [8.731, 10.306, 6.815], [1.109, 1.529, 10.216], [7.843, 2.325, 6.269], [3.545, 2.338, 0.098], [8.773, 7.135, 0.587], [3.282, 10.446, 5.661], [4.83, 1.237, 8.281], [9.346, 2.223, 1.615], [4.426, 8.058, 4.792], [10.332, 7.512, 2.463], [2.432, 4.889, 9.944], [2.225, 6.602, 1.215], [7.505, 5.797, 9.289], [3.94, 3.64, 2.921], [10.41, 5.942, 9.16], [5.872, 3.302, 0.869], [0.569, 0.11, 5.001]], "Ti": [[6.85, 9.47, 10.459], [1.518, 6.646, 9.904], [5.371, 7.411, 3.367], [1.787, 9.834, 6.991], [8.768, 6.917, 9.19], [4.613, 8.1, 8.252], [8.583, 5.556, 6.06], [0.642, 8.708, 3.933], [3.034, 2.4, 1.849], [5.251, 9.604, 5.448], [9.794, 8.697, 0.902], [3.71, 5.238, 8.622], [8.636, 6.185, 2.417], [4.139, 7.004, 0.645], [0.336, 3.447, 2.797], [0.571, 1.581, 8.302], [0.016, 0.927, 1.088], [9.454, 1.175, 5.611], [1.75, 6.504, 5.856], [2.19, 0.607, 4.195], [7.75, 9.335, 3.468]]}}, "structure_relaxed_by_dft": {"cubic_cell_side_angstrom": 10.537, "positions_angstrom": {"Al": [[6.602, 4.625, 10.297], [8.194, 2.989, 7.904], [0.386, 4.889, 7.776], [5.166, 5.319, 5.938], [3.054, 3.964, 4.46], [6.438, 2.432, 5.256], [4.701, 10.121, 2.143], [8.48, 8.705, 6.131], [8.425, 2.09, 3.098], [8.905, 10.472, 8.693], [1.96, 3.194, 10.076], [1.102, 6.133, 2.559]], "Hf": [[5.623, 1.772, 9.929], [3.93, 1.88, 6.686], [5.863, 4.331, 2.62]], "O": [[5.044, 3.487, 5.606], [2.636, 2.366, 5.03], [5.64, 5.722, 4.234], [3.702, 0.875, 2.716], [3.834, 3.671, 7.881], [8.276, 8.78, 9.216], [10.5, 9.965, 2.19], [8.743, 7.212, 7.03], [9.738, 2.718, 4.107], [6.927, 5.168, 6.371], [10.214, 5.058, 2.06], [0.284, 10.217, 8.111], [4.885, 6.053, 2.02], [9.669, 10.432, 10.454], [5.008, 5.48, 10.058], [9.194, 4.377, 7.467], [1.348, 1.65, 2.696], [1.58, 4.532, 3.593], [5.836, 9.754, 3.431], [3.261, 7.248, 9.54], [1.163, 8.329, 5.983], [6.936, 2.884, 3.602], [2.158, 9.49, 3.409], [6.885, 3.251, 9.085], [3.303, 5.372, 5.483], [8.259, 0.573, 3.928], [8.634, 5.665, 4.171], [3.013, 8.987, 7.917], [5.538, 9.184, 7.214], [7.207, 7.491, 2.897], [0.608, 8.196, 10.292], [9.264, 8.729, 4.519], [5.508, 0.982, 5.536], [5.523, 8.23, 9.963], [1.009, 3.426, 8.564], [1.546, 3.456, 1.254], [6.967, 8.786, 5.235], [4.351, 8.417, 1.86], [7.854, 9.478, 1.512], [4.74, 6.432, 7.391], [1.969, 6.014, 7.796], [9.216, 1.74, 8.642], [1.553, 7.007, 4.031], [7.192, 0.423, 9.456], [7.421, 5.105, 1.485], [2.199, 1.152, 7.519], [10.536, 2.134, 6.52], [0.289, 5.519, 6.045], [5.496, 0.154, 0.698], [8.706, 10.305, 6.818], [1.128, 1.521, 10.194], [7.848, 2.33, 6.27], [3.552, 2.355, 0.1], [8.818, 7.133, 0.58], [3.289, 10.439, 5.667], [4.806, 1.201, 8.302], [9.356, 2.224, 1.618], [4.395, 8.071, 4.77], [10.327, 7.532, 2.466], [2.43, 4.896, 9.955], [2.218, 6.6, 1.221], [7.501, 5.805, 9.305], [3.96, 3.616, 2.935], [10.421, 5.947, 9.171], [5.878, 3.288, 0.872], [0.567, 0.107, 5.011]], "Ti": [[6.854, 9.476, 10.463], [1.521, 6.655, 9.89], [5.374, 7.396, 3.391], [1.788, 9.839, 7.007], [8.773, 6.916, 9.184], [4.615, 8.1, 8.266], [8.593, 5.562, 6.053], [0.626, 8.709, 3.952], [3.041, 2.396, 1.849], [5.229, 9.617, 5.452], [9.816, 8.726, 0.877], [3.723, 5.233, 8.65], [8.634, 6.215, 2.396], [4.127, 7.006, 0.675], [0.333, 3.456, 2.794], [0.567, 1.591, 8.308], [0.034, 0.94, 1.082], [9.465, 1.18, 5.613], [1.769, 6.515, 5.87], [2.188, 0.607, 4.205], [7.73, 9.343, 3.465]]}}, "run_times": ["melt and quench on the learned potential PET-MAD-S 1.6 (with VASP's single points, to correct its pressure), 6 runs (97 to 102 atoms): 3,142 to 4,219 s each on 4 vCPUs (Intel Xeon).", "r²SCAN+rVV10 relaxation in VASP, 6 runs (97 to 102 atoms): 366 to 2,644 s each on 16 vCPUs (AMD EPYC).", "r²SCAN response to a field in VASP, 4 runs (97 to 102 atoms): 1,403 to 1,726 s each on 16 vCPUs (AMD EPYC).", "r²SCAN+rVV10 force constants in VASP, 4 runs (97 to 102 atoms): 705 to 1,036 s each on 16 vCPUs (AMD EPYC, Intel Xeon).", "r²SCAN+rVV10 elastic constants in VASP, 6 runs (97 to 102 atoms): 1,034 to 2,030 s each on 16 vCPUs (AMD EPYC).", "HSE06 levels in VASP, 4 runs (97 to 102 atoms): 170 to 278 s each on 16 vCPUs (AMD EPYC).", "r²SCAN optical spectrum in VASP, 4 runs (97 to 102 atoms): 388 to 1,734 s each on 16 vCPUs (AMD EPYC, Intel Xeon)."]}